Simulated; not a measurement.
{"fragment": "H", "formula": "H", "covered_by": "O*, 21 in the cell, or 13.7 a nm²", "face": "NbSi₂(10-12)", "about": "Part of a network of reactions for the thermal atomic layer deposition of NbSi2 on itself. The slab was cut from the crystal at rev-vdW-DF2's lattice (a = 4.810, c = 6.607 Å), and is 7.6 Å thick, with its lowest 52% of atoms held and Si outermost. In rev-vdW-DF2 it had the lowest surface energy, by only 1 to 3%, of 24 endings of 6 low-index faces that aren't polar, each in its smallest cell, at chemical potentials midway between those of the film's equilibria with its two neighbouring solids. In rev-vdW-DF2's tests of this slab with Cl, CO and an adatom, a finer k-mesh than the energies' moved an energy of adsorption by up to 0.006 eV (0.5%), a wider cell (where the site was the same) by 0.01 eV (1.0%), and more held layers by 0.03 eV (2.5%), where the percentages are of those energies' mean size.", "method": "Plane-wave PAW DFT in our DFT code. rev-vdW-DF2 made the structures and vibrations, from starts that learned potentials proposed, and r²SCAN+rVV10, optB88-vdW and RPBE are single points on those structures. optB88-vdW is close kin to rev-vdW-DF2, so their agreement shows little. RPBE has no dispersion, so it binds large fragments too weakly, to the slab and to each other. A star marks what is adsorbed. Energies are electronic, with no zero-point energy unless they say so. PET-MAD ran with D3 dispersion. The slab is Nb27Si60, with its lowest 45 atoms held, in a cell of 1.53 nm² by 22.5 Å, with a dipole correction. Its k-mesh is 2×2 shifted for structures and 3×3 shifted for energies, which are extrapolated from a Gaussian smearing of 0.2 eV. Each energy had a search for lower electronic states. rev-vdW-DF2's also tested for a magnet, and the other methods have spin only where it found one. In a bond or a structure the slab's atoms are marked (s) and the layer's (l), and z is from the slab's highest atom under the layer alone. Atoms count as bonded within 1.22 times the sum of their covalent radii plus 0.1 Å, and hollows of different stacking aren't told apart. Wavenumbers are with the slab held still, so by the reduced mass the stretch of a bond to one of its atoms is too low, by up to about half where that atom is much the lighter. The layer is held still too, so the stretch of a heavy atom's bond to one of its light atoms can be several times too low. The layer's copies are spectators, and whatever the equation names is added to them. Every structure has that same count, which stay whole on the slab but are arranged anew, and its energy is taken against the layer alone, as its own search arranged it, which needn't be the lowest way. What is added can squeeze the spectators into the rest of a small cell, which can cost more than on a wide face at this coverage. Only a metal atom that is added, bare or in a complex, may bond to spectators, and not if one of its ligands is their like. Any other bond to one counts as another species, and so as another step. Whether such a layer would form, or last at a process's temperature, isn't tested here.", "the_layer_alone_in_rev-vdW-DF2": {"copies_by_their_bonds": {"O to 2 Si": 8, "O to 2 Nb and 1 Si": 6, "O to 1 Nb and 2 Si": 4, "O to 1 Nb and 1 Si": 3}, "copies_under_a_slab_atom": 2, "it_rebuilds_the_face": "It moves atoms of the slab by up to about 1.3 Å."}, "known_errors": ["Against 9 binding energies of H, O and small molecules on Ru, Rh and Ir, derived from measurements, the mean absolute error was 0.33 eV (29% of the mean size) in rev-vdW-DF2, 0.49 (43%) in r²SCAN+rVV10, 0.33 (29%) in optB88-vdW and 0.29 (25%) in RPBE. In rev-vdW-DF2, all of them were too strong. RPBE's error is mostly that of NH₃ and two alkanes, which it binds too weakly or not at all. In rev-vdW-DF2, 7 differences between them of over 0.2 eV (0.61 on average) were 25% off, and 100% had the right sign. So rev-vdW-DF2 missed our pass mark (0.2 eV and 25%, with differences under 50% off and 85% right in sign). Trends between faces are barely tested. No measured case had a halogen, a precursor or a large ligand, or was on Mo or a compound.", "That check is of clean faces. Among spectators only two values were checked, water's binding among O on Ru and CO's barrier to burning among O on Rh (with 0.44 of a layer, against the measured 0.5), and the mean absolute error was 0.18 eV (20% of the mean size) in rev-vdW-DF2, 0.33 (37%) in r²SCAN+rVV10, 0.18 (21%) in optB88-vdW and 0.27 (30%) in RPBE. These are too few for a pass.", "A lower arrangement may exist. A fragment that is no step's reactant has seldom had such a start.", "Of 161 random states and tops on covered faces, a search twice as long from another seed found one lower by over 0.1 eV for 29 (18%), by 1.12 eV at most, and only a higher one for 25. It found one for 1 of the 2 that had none.", "In 14 random cases with no spin in the narrower cells, VASP's r²SCAN+rVV10 gave the saddles' heights over their two ends within 0.008 eV of this program's on average (1.0% of their mean size), and 0.04 eV at worst."], "search": "The learned potential PET-MAD relaxed 118 starts, and then 64 changes to the lowest. Some were set aside, as it bonded to a spectator (3 starts); one of the slab's atoms left its site (2 starts). Another learned potential relaxed the lowest again. DFT relaxed 4 of the proposed structures.", "reaction": "0.5 H2(g) → H*", "its_energy_eV": {"covered": {"rev-vdW-DF2": -0.36, "r²SCAN+rVV10": -0.57, "optB88-vdW": -0.29, "RPBE": -0.28, "range": "0.29 eV, 77% of their mean size (0.28 eV without RPBE)", "signs": "agree"}, "clean": {"rev-vdW-DF2": -0.45, "r²SCAN+rVV10": -0.54, "optB88-vdW": -0.42, "RPBE": -0.32}}, "rise_from_the_clean_face_eV": {"rev-vdW-DF2": 0.09, "r²SCAN+rVV10": -0.03, "optB88-vdW": 0.13, "RPBE": 0.03, "range": "0.16 eV, of values near zero (0.16 eV without RPBE)", "signs": "too near zero to tell"}, "in_rev-vdW-DF2": {"bonded": "H to 1 Nb and 1 Si", "bonded_on_the_clean_face": "H to 1 Nb and 1 Si", "bonds_to_the_slab_Å": {"H1–Si(s)": [1.61], "H1–Nb(s)": [1.95]}, "bader_charge_e": -0.58, "work_function_eV": {"the_layer_alone": 5.8, "with_it": 5.8}, "wavenumbers_cm-1": "565 1320 1554", "to_the_nearest_spectators_Å": ["H1–O(l) 2.52", "H1–O(l) 2.61", "H1–O(l) 2.62"], "structure_Å": "H1 0.00 0.00 0.14; Nb(s) -0.90 0.49 -1.51; Si(s) 0.68 -1.26 -0.59; O(l) 0.30 -2.48 0.46; O(l) -1.20 2.27 -0.33; O(l) 2.33 -1.07 -0.39"}, "notes_on_the_results": {"doubts": ["H*, with the layer, moves an atom of the slab by about 1.26 Å, so it doesn't simply lie on the face as that was cut."]}, "run_times": ["a search for a fragment's layers with the learned potential PET-MAD (123 atoms): 10,681 s on 16 vCPUs (AMD EPYC).", "anneals by molecular dynamics, and relaxations with a learned potential, and not DFT (108 atoms): 64 s on one shared H100.", "relaxations with a learned potential, and not DFT, 2 runs (108 to 109 atoms): 1 to 2 s each on one shared H100.", "rev-vdW-DF2 relaxation of a slab in our DFT code, 9 runs (108 to 109 atoms): 63 to 397 s each on 16 vCPUs (AMD EPYC, Intel Xeon).", "rev-vdW-DF2 single point on a slab in our DFT code, with a search for lower electronic states, 5 runs (108 to 109 atoms): 23 to 768 s each on 16 vCPUs (AMD EPYC, Intel Xeon).", "a search for a fragment's poses with the learned potential PET-MAD (88 atoms): 64 s on 16 vCPUs (AMD EPYC).", "a search for a fragment's poses among spectators with the learned potential PET-MAD (109 atoms): 627 s on 16 vCPUs (AMD EPYC).", "r²SCAN+rVV10 single point on a slab in our DFT code, with a search for lower electronic states, 3 runs (108 to 109 atoms): 242 to 425 s each on 16 vCPUs (AMD EPYC, Intel Xeon).", "optB88-vdW single point on a slab in our DFT code, with a search for lower electronic states, 3 runs (108 to 109 atoms): 51 to 80 s each on 16 vCPUs (AMD EPYC).", "RPBE single point on a slab in our DFT code, with a search for lower electronic states, 3 runs (108 to 109 atoms): 45 to 62 s each on 16 vCPUs (AMD EPYC).", "rev-vdW-DF2 force constants of an adsorbate by finite differences in our DFT code (109 atoms): 111 s on 16 vCPUs (AMD EPYC)."]}